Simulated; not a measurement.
{"formula": "PbTe5O11", "space_group": "C2/c", "property": "relaxed structure and formation energy", "method": {"name": "r²SCAN", "program": "dft", "known_error": "On oxides and halides in our tests, it missed measured formation enthalpies by 0.07 eV per atom and volumes by 1% on average. Its competing phases and elements may have used any of our builds. Put on one zero, their energies agreed within 0.13 meV per atom in nine of ten, but about one magnetic run in fifty ended in another state."}, "notes": ["A learned potential took the relaxation's first steps, and DFT finished it. No distortion of lower symmetry was looked for, except any that an order of spins or orbitals brings, so the crystal may be unstable against one.", "The values with spin–orbit coupling rest on a further run, with no atom moved. All the others leave it out. In our tests on four compounds of Pb, formation energies lay 0.12 eV per atom below measured enthalpies on average without the coupling, and 0.03 below with it.", "The hull is built from a list of measured and predicted phases of these elements, in the same method. Most of those were relaxed by a learned potential and then loosely by DFT, which in a few left the potential's cell as it was.", "Without spin–orbit coupling, which lowers free atoms of Tl, Pb, Bi and Po, the cohesive energy is too high.", "A label such as Te1 counts that element's sites, in the structure's order.", "The formation energy is relative to fcc Pb, trigonal Te and O₂ molecules.", "Our list of phases has no other structure of this formula, so none was compared.", "The gap in r²SCAN is typically 20 to 30% too narrow, by our tests.", "With spin–orbit coupling a gap in r²SCAN is usually too narrow, so it needn't be nearer the real one than the gap without."], "caution": "Some of these results are doubtful; see the notes after them.", "structure": {"cell": {"a": 19.121, "b": 4.482, "c": 25.889, "beta": 97.9}, "sites": [["Pb", "8f", 0.2466, 0.1361, 0.1834], ["Te", "8f", 0.0752, 0.4194, 0.9553], ["Te", "8f", 0.0906, 0.0802, 0.5774], ["Te", "8f", 0.091, 0.2375, 0.3236], ["Te", "8f", 0.0918, 0.2549, 0.7147], ["Te", "8f", 0.2424, 0.344, 0.5595], ["O", "8f", 0.01, 0.3187, 0.5936], ["O", "8f", 0.0392, 0.2395, 0.4813], ["O", "8f", 0.0835, 0.1319, 0.2432], ["O", "8f", 0.0899, 0.3681, 0.7955], ["O", "8f", 0.1103, 0.0029, 0.1506], ["O", "8f", 0.1161, 0.4341, 0.3973], ["O", "8f", 0.1435, 0.4461, 0.5797], ["O", "8f", 0.1878, 0.1787, 0.3289], ["O", "8f", 0.1898, 0.3028, 0.7262], ["O", "8f", 0.1922, 0.372, 0.4895], ["O", "8f", 0.2131, 0.0359, 0.0783]], "relaxed_in": "r²SCAN", "before_relaxation": {"source": "a calculated one from the Materials Project", "space_group": "C2/c", "cell": {"a": 19.295, "b": 4.501, "c": 26.191, "beta": 98.26}, "sites": [["Pb", "8f", 0.2473, 0.1573, 0.1832], ["Te", "8f", 0.0744, 0.4211, 0.9557], ["Te", "8f", 0.0912, 0.0745, 0.5777], ["Te", "8f", 0.0906, 0.2382, 0.3234], ["Te", "8f", 0.0917, 0.252, 0.7146], ["Te", "8f", 0.2432, 0.3359, 0.56], ["O", "8f", 0.0103, 0.314, 0.5942], ["O", "8f", 0.038, 0.2349, 0.4815], ["O", "8f", 0.0826, 0.139, 0.2429], ["O", "8f", 0.0884, 0.3616, 0.7957], ["O", "8f", 0.1097, 0.0151, 0.1511], ["O", "8f", 0.1157, 0.4309, 0.3977], ["O", "8f", 0.145, 0.4419, 0.5817], ["O", "8f", 0.1881, 0.1814, 0.3295], ["O", "8f", 0.19, 0.3016, 0.7262], ["O", "8f", 0.1914, 0.3711, 0.49], ["O", "8f", 0.2139, 0.0493, 0.0783]]}}, "values": {"formation_energy_eV_per_atom": -1.109, "energy_above_hull_meV_per_atom": 1, "cohesive_energy_eV_per_atom": 3.78, "band_gap_eV": 3.61, "gap_is_direct": true, "least_direct_gap_eV": 3.61, "density_g_per_cm3": 6.17, "volume_Å3_per_atom": 16.16, "magnetic_order": "none", "formation_energy_with_spin_orbit_eV_per_atom": -1.073, "band_gap_with_spin_orbit_eV": 3.46, "least_direct_gap_with_spin_orbit_eV": 3.46, "dimensions_of_bonding": 3, "is_polar": false, "nearest_neighbours_Å": {"Te–O": 1.84, "Pb–O": 2.45}, "neighbours": {"Pb": "8 O at 2.45 to 3.10 Å [3 more O at 3.63 to 3.68 Å]", "Te1 and Te2": "4 O (3 at 1.84 to 1.97 and 1 at 2.40 to 2.47 Å) [TeO₃ trigonal pyramid]", "Te3, Te4 and Te5": "4 O at 1.86 to 2.16 Å", "O1, O3 and O6": "2 Te at 1.90 to 2.12 Å (126 to 143° apart)", "O2": "1 Te at 1.84 Å", "O4": "2 Te at 1.91 and 2.16 Å (126° apart)", "O5": "2 Te at 1.92 and 2.09 Å (130° apart) and 1 Pb at 2.70 Å", "O7": "2 Te at 1.92 and 2.08 Å (107° apart)", "O8": "1 Te at 1.86 Å and 2 Pb at 2.45 and 2.77 Å", "O9": "1 Te at 1.87 Å and 3 Pb (1 at 2.50, 1 at 2.57 and 1 at 3.01 Å)", "O10": "3 Te (1 at 1.93, 1 at 2.13 and 1 at 2.47 Å, the nearest two 106° apart)", "O11": "2 Te at 1.88 and 2.40 Å (97° apart) and 1 Pb at 2.74 Å"}, "lowest_mixture_of_other_formulas": [{"formula": "TeO2", "space_group": "P4_32_12", "share_of_atoms": 0.618, "formation_energy_eV_per_atom": -1.056, "structure_is_from": "the Materials Project"}, {"formula": "Pb2Te3O8", "space_group": "Cmcm", "share_of_atoms": 0.382, "formation_energy_eV_per_atom": -1.197, "structure_is_from": "the Materials Project"}], "energy_above_that_mixture_meV_per_atom": 1}, "measured": ["Measured on PbTe5O11 (monoclinic): density 6.34 g/cm³ (calculated from X-ray cell).", "Measured on PbTe5O11 (monoclinic): density 6.3 g/cm³."], "notes_on_the_results": {"notes": ["Through its 8 O, Pb shares edges with 4 Pb and 4 Te, and corners with 3 Te. Through its 4 O, each Te shares edges with 0 to 2 Pb and 0 to 2 Te, and corners with 0 to 1 Pb and 2 to 4 Te (Te–O–Te 122 to 143°).", "The relaxed crystal is itself among the listed phases, one from the Materials Project, and the Materials Project or the COD lists a sample in its space group.", "No moments survive from a start with parallel spins.", "The band gap is direct, at the zone-boundary point k = (0.5, 0.5, 0). The valence bands are as high at a point near k = (0.88, 0.44, 0.03), to within 0.01 eV. Here k is in the reciprocal axes of the conventional cell.", "Its band edges weren't searched for again with spin–orbit coupling, so its gap with that may be too wide."]}, "run_times": {"relaxation_and_ground_state": ["The learned potential PET-MAD, first guess at the structure, which DFT may not use (68 atoms): 15 s on 4 vCPUs (Intel Xeon).", "r²SCAN single point, 2 runs (68 atoms): 83 s (40 k-points) and 2.6 min (12 k-points, spin-polarised) on 4 vCPUs.", "r²SCAN relaxation (68 atoms, 12 k-points, 9 steps): 2.2 min on 4 vCPUs (Intel Xeon 6975P-C).", "r²SCAN single point with band energies, 3 runs (68 atoms, 12 k-points): from 32 s (bands at 38 k-points) to 59 s (bands at 44 k-points) on 16 vCPUs, summing to 2.3 min.", "r²SCAN single point (68 atoms, 12 k-points): 11 s on 16 vCPUs (AMD EPYC).", "r²SCAN+SOC single point with band energies (68 atoms, 12 k-points, bands at 12 k-points): 73 s on 16 vCPUs (AMD EPYC).", "Together these used 85 vCPU-minutes."]}}